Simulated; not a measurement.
{"formula": "Fe5O(PO4)3", "space_group": "P2_1/m", "property": "effective masses", "method": {"name": "r²SCAN+U without spin–orbit coupling or phonons, as the bare bands' conductivity masses, averaged over each edge's carriers at 300 K", "program": "The DFT code and BoltzTraP2 26.3.1"}, "notes": ["A carrier's mass is the harmonic mean over directions.", "The distance to the next band is the least at one k-point, among the states within 0.1 eV of the edge.", "The masses are averaged over magnetic domains.", "The moments are held in their order, which a real crystal may have lost at 300 K. Another order, even of nearly the same energy, can halve or double a heavy mass.", "Values are capped at 50 mₑ. A heavier mass is only rough, and the interpolation's noise can make it far too light.", "These masses can depend strongly on the U, and with the same U two codes differed by a quarter in one of our tests. Real carriers in such a crystal may hop as small polarons, which are left out.", "The remaining notes are on the crystal's structure and ground state.", "In our tests on oxides, the gap in r²SCAN with a U missed measured ones by 0.5 eV on average, and was about as often too wide as too narrow.", "r²SCAN+U can choose the wrong magnetic order, or give one to a crystal that really has none."], "caution": "Some of these results are doubtful; see the notes after them.", "structure": {"cell": {"a": 8.51, "b": 6.219, "c": 9.781, "beta": 95.27}, "sites": [["Fe", "2e", 0.0872, 0.25, 0.1197], ["Fe", "2e", 0.2669, 0.25, 0.5635], ["Fe", "2e", 0.3459, 0.25, 0.9145], ["Fe", "4f", 0.393, 0.0024, 0.2338], ["P", "2e", 0.6142, 0.25, 0.4839], ["P", "2e", 0.684, 0.25, 0.0839], ["P", "2e", 0.9814, 0.25, 0.7849], ["O", "2e", 0.0749, 0.25, 0.6621], ["O", "2e", 0.0982, 0.25, 0.9181], ["O", "2e", 0.3128, 0.25, 0.1183], ["O", "2e", 0.4597, 0.25, 0.386], ["O", "2e", 0.552, 0.25, 0.6341], ["O", "2e", 0.6158, 0.25, 0.9309], ["O", "2e", 0.8632, 0.25, 0.0971], ["O", "4f", 0.123, 0.5444, 0.2098], ["O", "4f", 0.2883, 0.5511, 0.53], ["O", "4f", 0.3773, 0.5479, 0.8467]], "relaxed_in": "r²SCAN+U (U = 2.5 eV on Fe)", "starting_structure": "a calculated one from the Materials Project"}, "values": {"electron_mass_mₑ": "over 50", "electron_masses_by_direction_mₑ": {"along a": "over 50", "along b": "over 50", "normal to the ab plane": "over 50"}, "electron_density_of_states_mass_mₑ": 22, "effective_density_of_conduction_states_at_300_K_per_cm3": 2.6e+21, "distance_to_the_next_conduction_band_of_its_spin_eV": 0.01, "hole_mass_mₑ": "over 50", "hole_masses_by_direction_mₑ": {"at 9° from c": "over 50", "along b": "over 50", "at 9° from the normal to the bc plane": "over 50"}, "hole_density_of_states_mass_mₑ": 19, "effective_density_of_valence_states_at_300_K_per_cm3": 2.1e+21, "distance_to_the_next_valence_band_of_its_spin_eV": 0.01}, "ground_state": {"method": "r²SCAN+U", "program": "dft", "energy_above_hull_meV_per_atom": 51, "magnetic_order": "antiferromagnetic"}, "notes_on_the_results": {"notes": ["Electrons: 110 mₑ along a, 1000 along b and 34000 normal to the ab plane, with a harmonic mean of 300. Their density-of-states mass, with all bands and valleys, is 22.3 mₑ. At the edge's own wavevector, the next band of its spin lies 0.02 eV higher. Among the states within 0.1 eV of the edge, that vertical distance falls to about 0.01 eV.", "Holes: 250 mₑ at 9° from c, 300 along b and 520 at 9° from the normal to the bc plane, with a harmonic mean of 320. Their density-of-states mass, with all bands and valleys, is 19.0 mₑ. At the edge's own wavevector, the next band of its spin lies 0.04 eV lower. Among the states within 0.1 eV of the edge, that vertical distance falls to about 0.01 eV.", "The magnetic cell is twice as large as the crystal's primitive cell. That folds the bands, so the next band can be the same one, brought from another wavevector."], "on_the_method": {"known_error": "We have no test on magnets or on bands as narrow as its electrons' and holes', whose masses depend strongly on the functional and the U, and whose real carriers often hop as small polarons."}}, "run_times": {"this_property": ["r²SCAN+U single point with band energies, 7 runs (84 atoms, 40 k-points, spin-polarised): from 1.9 min (bands at 1 k-point) to 45 min (bands at 160 k-points) on 16 vCPUs, summing to 86 min.", "BoltzTraP2, band interpolation and Boltzmann transport (84 atoms, 32 bands, 36 irreducible k-points): 7 s on 4 vCPUs (AMD EPYC).", "Together these used 23 vCPU-hours."]}}